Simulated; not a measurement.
{"formula": "Ba8As5I", "space_group": "I-4", "property": "relaxed structure and formation energy", "method": {"name": "r²SCAN+rVV10", "program": "dft"}, "notes": ["A learned potential took the relaxation's first steps, and DFT finished it. No distortion of lower symmetry was looked for, except any that an order of spins or orbitals brings, so the crystal may be unstable against one.", "The values with spin–orbit coupling rest on a further run, with no atom moved. All the others leave it out.", "The hull is built from a list of measured and predicted phases of these elements, in the same method. Most of those were relaxed by a learned potential and then loosely by DFT, which in a few left the potential's cell as it was.", "A label such as Ba1 counts that element's sites, in the structure's order.", "The formation energy is relative to bcc Ba, grey As and solid I₂.", "Our list of phases has no other structure of this formula, so none was compared.", "The gap in r²SCAN+rVV10 is typically 20 to 30% too narrow, by our tests."], "structure": {"cell": {"a": 10.047, "c": 9.964}, "sites": [["Ba", "8g", 0.0667, 0.3095, 0.9334], ["Ba", "8g", 0.0803, 0.1633, 0.3097], ["As", "2a", 0, 0, 0], ["As", "8g", 0.1328, 0.2454, 0.6228], ["I", "2c", 0, 0.5, 0.25]], "relaxed_in": "r²SCAN+rVV10", "before_relaxation": {"source": "a calculated one from the Alexandria database", "space_group": "I-4", "cell": {"a": 10.213, "c": 10.111}, "sites": [["Ba", "8g", 0.0622, 0.3062, 0.931], ["Ba", "8g", 0.0783, 0.1665, 0.3134], ["As", "2a", 0, 0, 0], ["As", "8g", 0.133, 0.2441, 0.6239], ["I", "2c", 0, 0.5, 0.25]]}}, "values": {"formation_energy_eV_per_atom": -1.497, "energy_above_hull_meV_per_atom": 0, "cohesive_energy_eV_per_atom": 3.97, "band_gap_eV": 1.35, "gap_is_direct": true, "least_direct_gap_eV": 1.35, "density_g_per_cm3": 5.28, "volume_Å3_per_atom": 35.92, "magnetic_order": "none", "formation_energy_with_spin_orbit_eV_per_atom": -1.496, "band_gap_with_spin_orbit_eV": 1.29, "least_direct_gap_with_spin_orbit_eV": 1.29, "dimensions_of_bonding": 3, "is_polar": false, "nearest_neighbours_Å": {"Ba–As": 3.23, "Ba–I": 3.53}, "neighbours": {"Ba1": "5 As at 3.23 to 3.80 Å, 1 I at 3.75 Å and 1 Ba at 3.77 Å [BaAs₅I octahedron, uneven bonds, angles 77 to 108°]", "Ba2": "5 As at 3.27 to 3.59 Å and 1 I at 3.53 Å [BaAs₅I octahedron, angles 81 to 110°]", "As1": "8 Ba (4 at 3.25 and 4 at 3.59 Å)", "As2": "8 Ba at 3.23 to 3.80 Å", "I": "8 Ba (4 at 3.53 and 4 at 3.75 Å)"}, "shortest_distances_of_other_pairs_Å": {"Ba–Ba": 3.66}, "lowest_mixture_of_other_formulas": [{"formula": "Ba3As2", "space_group": "I-42d", "share_of_atoms": 0.714, "formation_energy_eV_per_atom": -1.353, "structure_is_by_analogy": true}, {"formula": "Ba2AsI", "space_group": "R-3m", "share_of_atoms": 0.286, "formation_energy_eV_per_atom": -1.756, "structure_is_by_analogy": true}], "energy_above_that_mixture_meV_per_atom": -28}, "notes_on_the_results": {"notes": ["Through its 5 As and 1 I, each Ba shares faces with 5 Ba, edges with 6 Ba, and corners with 15 Ba (Ba–As/I–Ba 126 to 165°).", "The relaxed crystal is itself among the listed phases, one from Alexandria.", "No moments survive from a start with parallel spins.", "The band gap is direct, at Γ."], "on_the_method": {"known_error": "On compounds with a large volume per atom in our tests, it missed measured formation enthalpies by 0.06 eV per atom and volumes by 1.7% on average. Its competing phases and elements may have used any of our builds. Put on one zero, their energies agreed within 0.13 meV per atom in nine of ten, but about one magnetic run in fifty ended in another state."}}, "run_times": {"relaxation_and_ground_state": ["The learned potential PET-MAD, first guess at the structure, which DFT may not use (14 atoms): 11 s on 4 vCPUs (AMD EPYC).", "r²SCAN+rVV10 single point, 2 runs (14 atoms): 13 s (16 k-points) and 45 s (3×3×3 k-mesh, spin-polarised) on 4 vCPUs (Intel Xeon).", "r²SCAN+rVV10 relaxation, 2 runs (14 atoms): 8 s (3×3×3 k-mesh, 5 steps) and 17 s (72 k-points, 2 steps) on 16 vCPUs.", "r²SCAN+rVV10 single point with band energies (14 atoms, 3×3×3 k-mesh, bands at 27 k-points): 14 s on 16 vCPUs (Intel Xeon).", "r²SCAN+rVV10 single point with band energies (14 atoms, 3×3×3 k-mesh, bands at 3 k-points): 22 s on 4 vCPUs (Intel Xeon).", "r²SCAN+rVV10+SOC single point with band energies (14 atoms, 16 k-points, bands at 7 k-points): 42 s on 16 vCPUs (Intel Xeon).", "Together these used 28 vCPU-minutes."]}}